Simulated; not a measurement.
{"formula": "CaV2O6", "space_group": "C2/m", "property": "the gap in a hybrid whose share of exact exchange follows the crystal's screening", "method": {"name": "a dielectric-dependent hybrid, starting from the crystal as relaxed in r²SCAN", "program": "dft", "run_in": "DD-r²SCANH", "in_general": "DD-r²SCANH is r²SCAN with a share 1/ε∞ of exact exchange at every range. Elements beyond Ni bring spin–orbit coupling, except beside some lanthanides. Zero-point motion, narrowing wide gaps by up to 1 eV, is omitted. Allowing for both, over 39 solids (Riemelmoser et al., 2026, Nat. Commun. 17, 8323) its mean error was 0.1 eV for gaps under 4.5 eV and 0.4 above. HSE06 rivals it only below 2 eV. The DFT code gives the permittivity and the levels, and our own scripts find the band edges among them.", "caveats": ["This hybrid has no fitted number, but its authors chose r²SCAN as its base by agreement with measured band gaps, and this crystal may have been among those compared."]}, "notes": ["The DFT code calculated the crystal as relaxed in r²SCAN, with no atom moved, in the dielectric-dependent hybrid DD-r²SCANH, which here is r²SCAN with 26.7% exact exchange at every range."], "structure": {"cell": {"a": 10.114, "b": 3.636, "c": 7.131, "beta": 103.5}, "sites": [["Ca", "2a", 0, 0, 0], ["V", "4i", 0.2362, 0, 0.6712], ["O", "4i", 0.0902, 0, 0.7284], ["O", "4i", 0.246, 0, 0.3964], ["O", "4i", 0.3601, 0, 0.874]], "relaxed_in": "r²SCAN", "starting_structure": "a calculated one from the Materials Project"}, "values": {"band_gap_by_DD-r²SCANH_in_eV": 5.7, "excess_of_the_least_direct_gap_over_the_band_gap_by_DD-r²SCANH_in_eV": 0.04, "electronic_permittivity_by_r²SCAN": 3.74}, "notes_on_the_results": {"notes": ["That share is the inverse of the electronic permittivity, which by perturbation theory in r²SCAN is 3.74, the mean of the principal values 3.33, 3.60 and 4.30.", "Band gap in DD-r²SCANH, without spin–orbit coupling: 5.70 eV, indirect, from the zone-boundary point k = (1, 0, 0) to the zone-boundary point k = (0.5, 0.5, 0). The least direct gap is 5.74 eV, at the zone-boundary point k = (1, 0, 0). Here k is in the reciprocal axes of the conventional cell."]}, "run_times": {"this_calculation": ["r²SCAN DFPT permittivity and Born charges with their ground state (9 atoms, 100 k-points, 100-point k-mesh for the density and further k-points of its own for the field's response): 8 s on 16 vCPUs (AMD EPYC).", "r²SCAN-based global hybrid single point with band energies (9 atoms, 50 k-points, bands at 6 k-points): 74 s on 16 vCPUs (AMD EPYC).", "Together these used 22 vCPU-minutes."]}}